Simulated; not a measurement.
{"formula": "MnPd3Sn", "space_group": "C2/c", "property": "orbital make-up of the electronic states", "method": {"name": "r²SCAN, with Löwdin's projections of the states", "program": "our DFT code", "known_error": "In our tests on 61 crystals, our DFT code and VASP agreed within 0.05 eV on a centre and 1 point on a share nine times in ten, but another choice of orbitals often changes a share by 10 to 60% of itself, and typically moves a centre by 0.1 eV, or by 0.3 for an early metal's d and 0.7 for a metal's p."}, "notes": ["Our DFT code projects the states on free atoms' orbitals, made orthogonal by Löwdin's method, and our own script averages over energy, so counts and shares are approximate.", "A shell's centre is the mean energy of the middle 80% of its filled states, over all its element's atoms, and its marks are the means around their 10% and 90% points. Its count includes its share of the bonds, so a formally empty shell has one too.", "Energies are from the Fermi level, and states are counted down to −12 eV, or −17 for Sn 5s and Sn 5p. A shell may have gaps between its marks, so its centre is a mean and needn't be a level. Weight in a distant band can pull a mark far out, and the centre too.", "Densities of states are of both spins, and are converged to about 5%, except beside narrow peaks and in dips. Those at the Fermi level are averaged over about 0.1 eV, so beside a steep edge they take in its tail.", "The rest of the states lies in shells that aren't named, such as most elements' outer s, or in no orbital, as between the atoms. Most metals' empty p shells aren't projected on, so their neighbours' counts and shares take in part of that weight.", "These states are calculated without spin–orbit coupling, which would split Sn 5p.", "The remaining notes are on the crystal's structure and ground state.", "r²SCAN can give a metal moments that are too large, or that the real one lacks, and can choose the wrong order."], "caution": "The crystal's structure or ground state is in some doubt; see the notes after the results.", "structure": {"cell": {"a": 4.618, "b": 15.067, "c": 4.628, "beta": 96.3}, "sites": [["Mn", "4e", 0, 0.1433, 0.25], ["Pd", "4e", 0, 0.5555, 0.25], ["Pd", "4e", 0, 0.75, 0.25], ["Pd", "4e", 0, 0.946, 0.25], ["Sn", "4e", 0, 0.3547, 0.25]], "relaxed_in": "r²SCAN", "starting_structure": "a calculated one from the Alexandria database"}, "values": {"filled_shells": {"Mn 3d": {"electrons_per_atom": 5.4, "centre_eV": -3.37, "lower_mark_eV": -4.9, "upper_mark_eV": -1.6}, "Pd 4d": {"electrons_per_atom": 9.4, "centre_eV": -3.13, "lower_mark_eV": -4.9, "upper_mark_eV": -1.4}, "Sn 5s": {"electrons_per_atom": 1.4, "centre_eV": -8.34, "lower_mark_eV": -9.7, "upper_mark_eV": -2.3}, "Sn 5p": {"electrons_per_atom": 2.9, "centre_eV": -3.94, "lower_mark_eV": -6.1, "upper_mark_eV": -0.6}}, "states_at_the_fermi_level_per_eV_per_atom": 0.35, "mean_states_per_eV_per_atom_in_ranges_from_the_fermi_level": {"−1.5 to 0 eV": 0.59, "−0.3 to 0 eV": 0.38, "0 to 0.3 eV": 0.35, "0 to 1.5 eV": 0.36}, "shares_at_the_fermi_level_percent": {"Pd 4d": 36, "Sn 5p": 25, "Mn 3d": 14, "Sn 5s": 3, "the rest": 21}, "states_at_the_fermi_level_per_eV_per_atom_of_its_element": {"Mn 3d": 0.24, "Pd 4d": 0.21, "Sn 5s": 0.06, "Sn 5p": 0.44}}, "ground_state": {"method": "r²SCAN", "program": "our DFT code", "energy_above_hull_meV_per_atom": 31, "magnetic_order": "antiferromagnetic"}, "notes_on_the_results": {"notes": ["Within 1.5 eV of the Fermi level the density of states, per eV and atom and averaged over about 0.1 eV, is highest (1.42) at the lower end of that range. Within 1.5 eV of the Fermi level it is lowest (0.32) at +0.50 eV.", "The remaining notes are on the crystal's structure and ground state.", "In its magnetic order, a distortion shifts atoms by up to 0.02 Å, which is averaged out in the structure that is given."]}, "run_times": {"this_property": ["Our DFT code, r²SCAN single point with density of states (20 atoms, 160 k-points, 1,008-point k-mesh for the density of states, spin-polarised): 4.1 min on 16 vCPUs (AMD EPYC)."]}}